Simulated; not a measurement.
{"formula": "HfV4Mo", "space_group": "F-43m", "property": "plasma frequency and Fermi velocity", "method": {"name": "r²SCAN", "program": "The DFT code and BoltzTraP2 26.3.1", "known_error": "In our tests on 28 metals, its plasma frequencies missed the measured ones by 13% in the median and were mostly too high, most of all in the magnets Fe and FeSn, at 1.7 and 2.6 times the measured."}, "notes": ["BoltzTraP2 interpolated the bands from 195 irreducible k-points. The sums over the Fermi surface are at 300 K, without spin–orbit coupling. The plasma frequency is Drude's, unscreened. All electrons are taken to have one mean free path λ, which isn't calculated. Correlations that make electrons heavier are left out.", "These are the figures of the magnetic order that is given, and can change much with that order."], "caution": "The crystal's structure or ground state is in some doubt; see the notes after the results.", "values": {"plasma_frequency_eV": 2.93, "rms_fermi_velocity_1e5_m_per_s": 1.66, "resistivity_times_mean_free_path_1e-16_ohm_m2": 11.2, "spin_polarisation_of_current_percent": 2}, "structure": {"cell": {"a": 7.123}, "sites": [["Hf", "4a", 0, 0, 0], ["V", "16e", 0.6254, 0.6254, 0.6254], ["Mo", "4c", 0.25, 0.25, 0.25]], "relaxed_in": "r²SCAN", "starting_structure": "a calculated one from the Alexandria database"}, "ground_state": {"method": "r²SCAN", "program": "dft", "energy_above_hull_meV_per_atom": 60, "magnetic_order": "ferromagnetic", "kind_of_order_is_decided_in_this_method": false}, "notes_on_the_results": {"notes": ["The mean plasma frequency is 2.09 eV for the majority spin and 2.05 eV for the minority spin, which add in squares. In these sums the two spins have 0.69 and 1.09 states per eV and atom, with root-mean-square velocities of 1.90 and 1.49 × 10⁵ m/s. With one relaxation time, the current's spin polarisation is 2%, in favour of the majority spin.", "The remaining notes are on the crystal's structure and ground state.", "DFT often gives a metal weak moments that the real one lacks, so this one's may not be real."]}, "run_times": {"this_property": ["r²SCAN single point with band energies, 2 runs (6 atoms, 1,024 k-points, spin-polarised): 28 s (bands at 35 k-points) and 34 s (bands at 84 k-points) on 4 vCPUs (AMD EPYC).", "r²SCAN single point with band energies, 3 runs (6 atoms, 1,024 k-points, spin-polarised): from 20 s (bands at 195 k-points) to 26 s (bands at 320 k-points) on 16 vCPUs (AMD EPYC), summing to 69 s.", "BoltzTraP2, band interpolation and Boltzmann transport, 3 runs (6 atoms): from 9 s (13 bands, 195 irreducible k-points) to 11 s (13 bands, 84 irreducible k-points) on 4 vCPUs (AMD EPYC), summing to 30 s.", "Together these used 25 vCPU-minutes."]}}